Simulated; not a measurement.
{"formula": "K3NpO2F5", "space_group": "I4_1/a", "property": "relaxed structure and formation energy", "method": {"name": "r²SCAN", "program": "dft", "known_error": "On compounds of Pa to Cm in our tests, with or without rVV10, it missed over 50 measured formation enthalpies by 0.07 to 0.08 eV per atom and 147 volumes by 2.2% on average."}, "notes": ["A learned potential took the relaxation's first steps, and DFT finished it. No distortion of lower symmetry was looked for, except any that an order of spins or orbitals brings, so the crystal may be unstable against one.", "The values with spin–orbit coupling rest on a further run, with no atom moved and the spins started along c. All the others leave it out. With Pa to Cm we haven't tested the coupling's effect on the formation energy against measurement, and it can differ much between functionals and between programs.", "The hull is built from a list of measured and predicted phases of these elements, in the same method. Most of those were relaxed by a learned potential and then loosely by DFT, which in a few left the potential's cell as it was.", "In our tests the cohesive energies of Th to Cm missed by up to 1 eV per atom.", "A label such as K1 counts that element's sites, in the structure's order.", "The formation energy is relative to bcc K, α-Np, O₂ molecules and F₂ molecules.", "A partly filled 5f shell has several states in r²SCAN, and a calculation can end in one that is up to 0.1 eV per atom above the lowest, with another gap and another ranking of the magnetic orders.", "The moments on neptunium are the spins alone, without the orbital moment, which opposes the spin and is usually as large or larger. The real moments on neptunium, and their order, may be quite different, or they may vanish.", "Neptunium has no stable isotope, so this crystal is radioactive.", "With spin–orbit coupling a gap in r²SCAN is usually too narrow, so it needn't be nearer the real one than the gap without.", "r²SCAN can choose the wrong magnetic order, or give one to a crystal that really has none."], "caution": "Some of these results are doubtful; see the notes after them.", "structure": {"origin_choice": 2, "cell": {"a": 9.099, "c": 18.008}, "sites": [["K", "4a", 0, 0.25, 0.125], ["K", "4b", 0, 0.25, 0.625], ["K", "16f", 0.207, 0.0141, 0.4853], ["Np", "8e", 0, 0.25, 0.3514], ["O", "16f", 0.0441, 0.4424, 0.8991], ["F", "8e", 0, 0.25, 0.4796], ["F", "16f", 0.0194, 0.3961, 0.2524], ["F", "16f", 0.0541, 0.4798, 0.3936]], "relaxed_in": "r²SCAN", "before_relaxation": {"source": "a measured one from the Crystallography Open Database", "space_group": "I4_1/a", "origin_choice": 2, "cell": {"a": 9.129, "c": 18.076}, "sites": [["K", "4a", 0, 0.25, 0.125], ["K", "4b", 0, 0.25, 0.625], ["K", "16f", 0.2081, 0.0102, 0.4893], ["Np", "8e", 0, 0.25, 0.3528], ["O", "16f", 0.041, 0.443, 0.8983], ["F", "8e", 0, 0.25, 0.4796], ["F", "16f", 0.0158, 0.3951, 0.2525], ["F", "16f", 0.0434, 0.4799, 0.3936]]}}, "values": {"formation_energy_eV_per_atom": -3.202, "energy_above_hull_meV_per_atom": 0, "cohesive_energy_eV_per_atom": 4.75, "band_gap_eV": 1.42, "gap_is_direct": true, "least_direct_gap_eV": 1.42, "density_g_per_cm3": 4.29, "volume_Å3_per_atom": 16.94, "magnetic_order": "ferromagnetic", "kind_of_order_is_decided_in_this_method": false, "net_moment_μB_per_formula_unit": 1.0, "formation_energy_with_spin_orbit_eV_per_atom": -3.216, "band_gap_with_spin_orbit_eV": 1.06, "dimensions_of_bonding": 3, "is_polar": false, "nearest_neighbours_Å": {"Np–O": 1.8, "Np–F": 2.23, "K–F": 2.53}, "neighbours": {"K1": "4 F at 2.66 Å and 4 O at 2.86 Å", "K2": "6 F (4 at 2.53 and 2 at 2.62 Å) [KF₆ octahedron, angles 82 to 98°]", "K3": "7 F at 2.60 to 3.12 Å and 3 O (1 at 2.99, 1 at 3.10 and 1 at 3.50 Å) [1 more O at 4.07 Å]", "Np": "2 O at 1.80 Å (179° apart) and 5 F (2 at 2.23, 2 at 2.28 and 1 at 2.31 Å) [distorted NpO₂F₅ pentagonal bipyramid]", "O": "1 Np at 1.80 Å and 4 K (3 at 2.86 to 3.10 and 1 at 3.50 Å)", "F1": "1 Np at 2.31 Å and 5 K (1 at 2.62, 2 at 2.86 and 2 at 3.12 Å)", "F2": "1 Np at 2.23 Å and 3 K (1 at 2.61, 1 at 2.66 and 1 at 2.70 Å)", "F3": "1 Np at 2.28 Å and 4 K at 2.53 to 3.06 Å"}, "shortest_distances_of_other_pairs_Å": {"K–K": 3.64, "K–Np": 3.74}, "lowest_mixture_of_other_formulas": [{"formula": "K2NpF6", "space_group": "Immm", "share_of_atoms": 0.491, "formation_energy_eV_per_atom": -3.66, "structure_is_by_analogy": true}, {"formula": "KF", "space_group": "Fm-3m", "share_of_atoms": 0.255, "formation_energy_eV_per_atom": -2.929, "structure_is_from": "the Materials Project"}, {"formula": "K2Np2O7", "space_group": "Imma", "share_of_atoms": 0.2, "formation_energy_eV_per_atom": -2.895, "structure_is_from": "Alexandria"}, {"formula": "O2", "space_group": "C2/m", "share_of_atoms": 0.054, "formation_energy_eV_per_atom": -0.028, "structure_is_from": "the Materials Project"}], "energy_above_that_mixture_meV_per_atom": -79}, "measured": ["Measured at an unlisted temperature: a = 9.129 Å and c = 18.076 Å (Radiokhimiya 26, 255, 1984; COD 1530327). The relaxed volume is 1.0% smaller. In the measured cell, the relaxed fractional coordinates put every atom within 0.10 Å of its measured place.", "Measured: volume 17.12 Å³/atom (diffraction)."], "notes_on_the_results": {"notes": ["Another structure of this formula, one from the Materials Project in space group I4_1/amd, lies 4 meV per atom above the crystal, which counts as a tie, and its volume is about 2% larger.", "The relaxed crystal is itself among the listed phases, one from the Materials Project, and the Materials Project or the COD lists a sample in its space group.", "The magnetic order is undecided, since the lowest states are too close to rank with confidence.", "The band gap is direct, at the zone-boundary point k = (0, 0, 1). Both edges of the gap belong to the majority spin. r²SCAN puts the filled 5f levels of neptunium too high and the empty ones too low, so the real gap may be much wider than r²SCAN's, as it was by 1.5 to 2 eV in our tests of three dioxides. Here k is in the reciprocal axes of the conventional cell.", "Its band edges weren't searched for again with spin–orbit coupling, so its gap with that may be too wide."]}, "run_times": {"relaxation_and_ground_state": ["The learned potential PET-OMat, first guess at the structure, which DFT may not use (44 atoms): 12 s on 4 vCPUs (AMD EPYC).", "r²SCAN single point, 16 runs (spin-polarised): from 29 s (44 atoms, 16 k-points, light settings) to 5.4 min (88 atoms, 8 k-points, light settings) on 16 vCPUs (AMD EPYC), summing to 29 min.", "r²SCAN single point (44 atoms, 16 k-points, light settings): 27 s on 4 vCPUs (AMD EPYC).", "r²SCAN single point (88 atoms, 8 k-points, spin-polarised, light settings): 10 min on 32 vCPUs (AMD EPYC).", "r²SCAN relaxation, 2 runs (44 atoms, 16 k-points, spin-polarised): 94 s (2 steps) and 2.7 min (7 steps) on 16 vCPUs (AMD EPYC).", "r²SCAN single point with band energies, 3 runs (44 atoms, spin-polarised): from 47 s (16 k-points, bands at 12 k-points) to 1.7 min (4×4×4 k-mesh, bands at 37 k-points) on 16 vCPUs (AMD EPYC), summing to 3.9 min.", "r²SCAN+SOC single point with band energies (44 atoms, 16 k-points, bands at 12 k-points): 7.0 min on 16 vCPUs (AMD EPYC).", "Together these used 17 vCPU-hours."]}}